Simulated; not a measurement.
{"formula": "La2AuGa", "space_group": "P2_1/m", "property": "plasma frequency and Fermi velocity", "method": {"name": "r²SCAN", "program": "The DFT code and BoltzTraP2 26.3.1", "known_error": "In our tests on 28 metals, its plasma frequencies missed the measured ones by 13% in the median and were mostly too high, most of all in the magnets Fe and FeSn, at 1.7 and 2.6 times the measured."}, "notes": ["BoltzTraP2 interpolated the bands from 1859 irreducible k-points. The sums over the Fermi surface are at 300 K, without spin–orbit coupling. The plasma frequency is Drude's, unscreened. All electrons are taken to have one mean free path λ, which isn't calculated. Correlations that make electrons heavier are left out."], "values": {"plasma_frequency_eV": 2.37, "rms_fermi_velocity_1e5_m_per_s": 2.9, "resistivity_times_mean_free_path_1e-16_ohm_m2": 28.1, "lowest_plasma_frequency_eV": 2.1, "highest_plasma_frequency_eV": 2.8, "resistivity_times_mean_free_path_along_best_axis_1e-16_ohm_m2": 21.2, "resistivity_times_mean_free_path_along_worst_axis_1e-16_ohm_m2": 35.8}, "structure": {"cell": {"a": 6.12, "b": 4.605, "c": 8.599, "beta": 111.69}, "sites": [["La", "2e", 0.1961, 0.25, 0.4214], ["La", "2e", 0.7131, 0.25, 0.9364], ["Au", "2e", 0.1473, 0.25, 0.7899], ["Ga", "2e", 0.6232, 0.25, 0.2912]], "relaxed_in": "r²SCAN", "starting_structure": "a calculated one from the Alexandria database"}, "ground_state": {"method": "r²SCAN", "program": "dft", "energy_above_hull_meV_per_atom": 59, "magnetic_order": "none"}, "notes_on_the_results": {"notes": ["The plasma frequency is 2.80 eV at 3° from [101], 2.13 along b and 2.10 at 17° from [10−1], with a root mean square of 2.37. On their own k-mesh, these sums have 0.72 states per eV and atom at the Fermi level.", "The resistivity times λ is 21.2 × 10⁻¹⁶ Ω m² at 4° from [101], 31.4 along b and 35.8 at 17° from [10−1], with a harmonic mean of 28.1."]}, "run_times": {"this_property": ["r²SCAN single point with band energies, 8 runs (8 atoms, 210 k-points): from 9 s (bands at 98 k-points) to 43 s (bands at 930 k-points) on 16 vCPUs, summing to 3.7 min.", "BoltzTraP2, band interpolation and Boltzmann transport, 4 runs (8 atoms): from 3 s (7 bands, 98 irreducible k-points) to 15 s (8 bands, 1,859 irreducible k-points) on 4 vCPUs (AMD EPYC), summing to 26 s.", "Together these used 61 vCPU-minutes."]}}